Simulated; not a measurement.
{"formula": "YMnInSe3", "space_group": "Cmcm", "property": "effective masses", "method": {"name": "r²SCAN+rVV10 without spin–orbit coupling or phonons, as the bare bands' conductivity masses, averaged over each edge's carriers at 300 K", "program": "The DFT code and BoltzTraP2 26.3.1", "known_error": "We have no test on magnets, whose masses depend strongly on the functional."}, "notes": ["A carrier's mass is the harmonic mean over directions.", "The distance to the next band is the least at one k-point, among the states within 0.1 eV of the edge.", "The masses are averaged over magnetic domains.", "Spin–orbit coupling on its heavy atoms can change the masses markedly.", "The moments are held in their order, which a real crystal may have lost at 300 K. Another order, even of nearly the same energy, can halve or double a heavy mass.", "The remaining notes are on the crystal's structure and ground state.", "Without a U, the gap in r²SCAN+rVV10 of a compound with moments on an open d shell can be several times too narrow.", "r²SCAN+rVV10 can choose the wrong magnetic order, or give one to a crystal that really has none."], "structure": {"cell": {"a": 4.108, "b": 14.077, "c": 10.986}, "sites": [["Y", "4a", 0, 0, 0], ["Mn", "4c", 0, 0.4548, 0.25], ["In", "4c", 0, 0.7464, 0.25], ["Se", "4c", 0, 0.063, 0.25], ["Se", "8f", 0, 0.3651, 0.0561]], "relaxed_in": "r²SCAN+rVV10", "starting_structure": "a calculated one from the Alexandria database"}, "values": {"electron_mass_mₑ": 1.9, "electron_masses_by_direction_mₑ": {"along c": 1.1, "along b": 2.5, "along a": 3.1}, "electron_density_of_states_mass_mₑ": 4.1, "effective_density_of_conduction_states_at_300_K_per_cm3": 2.1e+20, "distance_to_the_next_conduction_band_of_its_spin_eV": 0.0, "hole_mass_mₑ": 0.95, "hole_masses_by_direction_mₑ": {"along a": 0.68, "along c": 1.1, "along b": 1.4}, "hole_density_of_states_mass_mₑ": 1.6, "effective_density_of_valence_states_at_300_K_per_cm3": 4.9e+19, "distance_to_the_next_valence_band_of_its_spin_eV": 0.21}, "ground_state": {"method": "r²SCAN+rVV10", "program": "dft", "energy_above_hull_meV_per_atom": 64, "magnetic_order": "antiferromagnetic"}, "notes_on_the_results": {"notes": ["The magnetic cell is twice as large as the crystal's primitive cell. That folds the bands, so the next band can be the same one, brought from another wavevector."]}, "run_times": {"this_property": ["r²SCAN+rVV10 single point with band energies, 7 runs (24 atoms, 72 k-points, spin-polarised): from 38 s (bands at 2 k-points) to 4.6 min (bands at 320 k-points) on 16 vCPUs (AMD EPYC), summing to 19 min.", "BoltzTraP2, band interpolation and Boltzmann transport (24 atoms, 16 bands, 734 irreducible k-points): 23 s on 4 vCPUs (AMD EPYC).", "Together these used 5.2 vCPU-hours."]}}